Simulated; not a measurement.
{"material": "Pm-3m YbHg(111) on Fm-3m Ca(111)", "family": "joints between two conductors", "design": {"substrate": "Ca", "film": "YbHg", "fit": 1}, "method": "One abrupt interface between two stoichiometric slabs in vacuum, at 0 K, with the film strained to the substrate. Indices are on the axes of each space group's standard setting. Each crystal was relaxed beforehand in r²SCAN+rVV10 in VASP. The learned potential PET-MAD ranked its faces and endings, and with D3 chose the arrangement, and but for magnetic metals and some other magnets set the film's thinning and inner displacements and each slab's far face, which DFT holds as they are. r²SCAN+rVV10 in our DFT code (PAW, 480 eV, dipole correction) relaxed up to 6 Å on each side of the interface, and the same atoms of each slab alone, for up to three pairs of endings. The values are those of the pair with the highest work of separation less the cost of its two cuts, which is the potential's less what the bare slabs gain in DFT.", "check_against_measurements": {"summary": "The works were compared with published values for 30 pairs. The 6 pairs of solid elements, whose values rest on estimated surface energies, were 0.27 J/m² off (root mean square), but the 24 of a metal on a carbide, nitride or boride, mostly measured as liquid drops and then raised by 28% (the median by which the solid metals' calculated surface energies exceed their liquids' measured surface tensions), were 1.3 J/m² too high on average, and their differences hardly beat predicting none (1.15 against 1.26 J/m²). The work functions of 41 faces, nearly all of elements, were 0.31 eV off, and 0.11 eV too low on average. Works between other compounds, and the distance, are unchecked. About a fifth of the library was added after this comparison: most of its magnets, ordered alloys and semimetals, every crystal of over 24 atoms, and those with Pr, Nd or a noble gas.", "properties": {"work of separation": {"bar": "missed, with an error in a change of 1.18 J/m², against a bar of 0.45 and 1.44 for predicting no change", "least_change_taken_as_resolved": "1.45 J/m²"}, "contact potential": {"bar": "missed, with an error in a change of 0.41 eV, against a bar of 0.30 and 0.82 for predicting no change", "least_change_taken_as_resolved": "0.45 eV"}}}, "warnings": ["Nothing tests how far the two crystals would react in time, or whether this interface could be grown. Other faces, endings or oxygen contents can give very different values."], "substrate": {"formula": "Ca", "space_group": "Fm-3m", "lattice_lengths_A": [5.555, 5.555, 5.555], "face": "(111)", "cells_in_the_ending": 1, "outer_planes_before_relaxing": "Ca, Ca at 3.2 Å", "bare_work_function_eV": 3.13}, "film": {"formula": "YbHg", "space_group": "Pm-3m", "lattice_lengths_A": [3.637, 3.637, 3.637], "face": "(111)", "cells_in_the_ending": 1, "outer_planes_before_relaxing": "Hg, Yb at 1.0 Å, Hg at 2.1 Å", "on_the_relaxed_bare_face": "each element's outermost atom lies at a depth of 0.0 Å for Hg and 0.8 Å for Yb", "note": "The lattice lengths are the unstrained crystal's, and the bare levels the strained film's.", "bare_work_function_eV": 3.56}, "fit": "4 cells of YbHg(111) on 7 of Ca(111), with [1-10] along [2-31], in 93.5 Å² and 76 atoms; the film is strained by +1.0% and +1.0% in the plane and −0.4% along its normal", "values": {"work_of_separation_J_per_m2": 1.5, "shortest_distance_across_A": 2.94, "contact_potential_eV": 0.44}, "standard_errors": {}, "definitions": {"work_of_separation_J_per_m2": "The energy to part the interface into two relaxed slabs, with the film still strained.", "shortest_distance_across_A": "The shortest distance between an atom of the substrate and one of the film.", "contact_potential_eV": "The film's work function less the substrate's, on the bare faces that join."}, "search": ["the learned potential PET-MAD, with D3's dispersion, relaxed 32 placings of 2 pairs of endings, and has a work of separation of 1.43 J/m² for this one", "YbHg ends, before relaxing and in one cell of its face, in Hg, Yb at 1.0 Å, Hg at 2.1 Å", "the potential has no spin, and was given Ca in place of Yb"], "other_endings": ["in the same DFT with YbHg ending in Yb, Hg at 1.0 Å, Yb at 2.1 Å, which ranks 0.41 J/m² behind: contact potential −0.41 eV and work of separation 1.07 J/m², with a bare work function of 2.72 eV for YbHg and Hg–Ca nearest across (its joined cell's furthest atom, of Ca, moved 0.75 Å)"], "bonding": "shortest distance across 2.94 Å (Hg–Ca, the film's atom first); contacts within 1.17 times their covalent radii and 0.7 Å of both atoms' shortest: Hg–Ca 13.9 per nm² at 2.94–3.41 Å, Yb–Ca 6.4 per nm² at 3.55–3.92 Å", "structure": {"cell_A": [[-1.964, 10.205, 0.0], [-7.856, -6.803, 0.0], [0.0, 0.0, 38.4]], "symbols": "Ca Ca Ca Ca Ca Ca Ca Ca Ca Ca Ca Ca Ca Ca Ca Ca Ca Ca Ca Ca Ca Ca Ca Ca Ca Ca Ca Ca Yb Hg Yb Hg Yb Hg Yb Hg Yb Hg Yb Hg Yb Hg Yb Hg Yb Hg Yb Hg Yb Hg Yb Hg Yb Hg Yb Hg Yb Hg Yb Hg Yb Hg Yb Hg Yb Hg Yb Hg Yb Hg Yb Hg Yb Hg Yb Hg", "substrate_atoms": 28, "positions_from_the_learned_potential_A": [[-7.86, 0.01, 7.35], [-3.93, -2.27, 10.49], [-5.89, -1.16, 13.64], [-5.81, -3.32, 16.78], [-7.86, -6.79, 7.35], [-5.89, 1.14, 10.49], [-7.85, 2.28, 13.74], [-8.0, -0.03, 16.79], [-5.89, 3.41, 7.35], [-1.96, 1.14, 10.49], [-3.96, 2.24, 13.73], [-4.01, -0.12, 16.86], [-5.89, -3.39, 7.35], [-3.93, 4.54, 10.49], [-5.87, 5.63, 13.73], [-5.87, 3.36, 17.57], [-1.97, 3.41, 7.35], [-7.85, 4.54, 10.49], [-7.86, -4.54, 13.63], [-0.02, 0.1, 16.87], [-3.93, 6.82, 7.35], [-7.85, -2.27, 10.49], [-1.95, 5.66, 13.63], [-1.9, 3.25, 16.75], [-3.93, 0.01, 7.35], [-1.96, 7.94, 10.49], [-1.96, -1.15, 13.7], [-3.81, 6.74, 16.84], [-1.94, 6.76, 31.05], [-3.9, 1.09, 29.9], [-1.93, -1.18, 28.79], [-1.93, 6.76, 27.8], [-3.9, 1.09, 26.64], [-1.93, -1.18, 25.52], [-1.93, 6.76, 24.47], [-3.91, 1.07, 23.39], [-1.93, -1.18, 22.3], [-2.14, 6.61, 21.15], [-3.57, 1.36, 20.12], [-1.95, -1.17, 19.05], [-0.95, 1.65, 31.05], [-4.88, 6.19, 29.9], [-2.92, 3.92, 28.79], [-0.95, 1.65, 27.8], [-4.88, 6.19, 26.64], [-2.91, 3.92, 25.52], [-0.95, 1.65, 24.47], [-4.86, 6.19, 23.39], [-2.91, 3.9, 22.36], [-0.72, 1.53, 21.13], [-5.25, 6.34, 20.14], [-3.1, 4.46, 19.17], [-5.86, 3.35, 31.05], [-7.83, -2.31, 29.9], [-5.86, -4.58, 28.79], [-5.86, 3.36, 27.8], [-7.83, -2.32, 26.64], [-5.86, -4.58, 25.52], [-5.86, 3.36, 24.47], [-7.82, -2.31, 23.37], [-5.84, -4.56, 22.36], [-5.87, 3.36, 21.09], [-7.82, -2.32, 20.05], [-6.18, -5.01, 19.18], [-4.88, -1.75, 31.05], [-8.81, 2.79, 29.9], [-6.84, 0.52, 28.79], [-4.88, -1.75, 27.8], [-8.81, 2.79, 26.64], [-6.84, 0.52, 25.52], [-4.88, -1.75, 24.47], [-8.81, 2.81, 23.38], [-6.87, 0.53, 22.35], [-4.89, -1.48, 21.12], [-8.76, 2.38, 20.12], [-6.3, 0.44, 19.16]], "relaxed_positions_A": [[-7.86, 0.01, 7.35], [-3.93, -2.27, 10.49], [-5.89, -1.15, 13.63], [-5.8, -3.31, 16.79], [-7.86, -6.79, 7.35], [-5.89, 1.14, 10.49], [-7.84, 2.3, 13.75], [-8.0, 0.0, 16.8], [-5.89, 3.41, 7.35], [-1.96, 1.14, 10.49], [-3.96, 2.24, 13.73], [-4.03, -0.12, 16.94], [-5.89, -3.39, 7.35], [-3.93, 4.54, 10.49], [-5.85, 5.64, 13.75], [-5.88, 3.37, 17.7], [-1.97, 3.41, 7.35], [-7.85, 4.54, 10.49], [-7.85, -4.54, 13.62], [-0.03, 0.15, 16.97], [-3.93, 6.82, 7.35], [-7.85, -2.27, 10.49], [-1.95, 5.66, 13.62], [-1.91, 3.27, 16.76], [-3.93, 0.01, 7.35], [-1.96, 7.94, 10.49], [-1.95, -1.15, 13.77], [-3.78, 6.73, 16.95], [-1.94, 6.74, 30.91], [-3.9, 1.07, 29.76], [-1.94, -1.2, 28.65], [-1.94, 6.74, 27.66], [-3.9, 1.07, 26.5], [-1.94, -1.2, 25.38], [-1.94, 6.74, 24.33], [-3.9, 1.1, 23.34], [-1.93, -1.18, 22.25], [-2.08, 6.63, 21.05], [-3.65, 1.3, 20.18], [-1.95, -1.17, 19.12], [-0.96, 1.64, 30.91], [-4.89, 6.17, 29.76], [-2.92, 3.9, 28.65], [-0.96, 1.64, 27.66], [-4.89, 6.17, 26.5], [-2.92, 3.91, 25.38], [-0.96, 1.64, 24.33], [-4.87, 6.2, 23.35], [-2.9, 3.9, 22.29], [-0.78, 1.56, 21.06], [-5.17, 6.3, 20.19], [-3.11, 4.33, 19.22], [-5.87, 3.34, 30.91], [-7.83, -2.33, 29.76], [-5.87, -4.6, 28.65], [-5.87, 3.34, 27.66], [-7.83, -2.33, 26.5], [-5.87, -4.6, 25.38], [-5.87, 3.34, 24.33], [-7.82, -2.3, 23.33], [-5.86, -4.56, 22.28], [-5.87, 3.34, 21.11], [-7.83, -2.32, 20.05], [-6.09, -4.94, 19.22], [-4.89, -1.76, 30.91], [-8.81, 2.77, 29.76], [-6.85, 0.5, 28.65], [-4.89, -1.76, 27.66], [-8.81, 2.77, 26.5], [-6.85, 0.5, 25.38], [-4.88, -1.76, 24.33], [-8.8, 2.81, 23.34], [-6.87, 0.51, 22.28], [-4.91, -1.58, 21.06], [-8.76, 2.47, 20.17], [-6.4, 0.49, 19.22]], "largest_force_eV_per_A": 0.024}, "run_times": ["structure search with the learned potential PET-MAD and D3 (76 atoms): 84 s on 16 vCPUs (AMD EPYC).", "r²SCAN+rVV10 relaxation of a slab in our DFT code, 5 runs (28 to 76 atoms): 46 to 1,961 s each on 16 vCPUs (AMD EPYC, Intel Xeon).", "r²SCAN+rVV10 single point of a slab in our DFT code, 5 runs (28 to 76 atoms): 116 to 2,938 s each on 16 vCPUs (Intel Xeon)."]}